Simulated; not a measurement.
{"title": "H* + H* → H₂(g), at neighbouring atoms of two dimers in one row (Si–H and Ge–H) on Si₀.₇₅Ge₀.₂₅(001)-2×1, strained to the lattice of Si (−1.0%)", "sort": "recombinative desorption", "process": "epitaxy on Si₀.₇₅Ge₀.₂₅ from the vapour, or its doping, pretreatment or contamination", "equation": "H* + H* → H₂(g)", "surface": "Si₀.₇₅Ge₀.₂₅(001)-2×1, strained to the lattice of Si (−1.0%): rows of dimers, eight to a cell. It is clean but for the reacting site. The site is neighbouring atoms of two dimers in one row (Si and Ge), which each bear H. In the equation, * marks a group on the surface.", "series": [{"series": "recombinative desorption, as the crystal changes (reaction: H* + H* → H₂(g); face: (001)-2×1; cover of the other sites: none; strain: that of growth on Si; at neighbouring atoms of two dimers in one row (Si–H and Ge–H))", "what_changes": "the crystal", "here": "Si₀.₇₅Ge₀.₂₅"}, {"series": "recombinative desorption, as the site's atoms change (reaction: H* + H* → H₂(g); crystal: Si₀.₇₅Ge₀.₂₅; face: (001)-2×1; cover of the other sites: none; site: neighbouring atoms of two dimers in one row; strain: that of growth on Si)", "what_changes": "the site's atoms", "here": "at neighbouring atoms of two dimers in one row (Si–H and Ge–H)"}, {"series": "recombinative desorption, as the site changes (reaction: H* + H* → H₂(g); crystal: Si₀.₇₅Ge₀.₂₅; face: (001)-2×1; cover of the other sites: none; site's atoms: Si and Ge; strain: that of growth on Si)", "what_changes": "the site", "here": "at neighbouring atoms of two dimers in one row (Si–H and Ge–H)"}, {"series": "recombinative desorption, as the reaction changes (crystal: Si₀.₇₅Ge₀.₂₅; face: (001)-2×1; cover of the other sites: none; site: neighbouring atoms of two dimers in one row; site's atoms: Si and Ge; strain: that of growth on Si)", "what_changes": "the reaction", "here": "H* + H* → H₂(g), at neighbouring atoms of two dimers in one row (Si–H and Ge–H)"}, {"series": "recombinative desorption, as the cover of the other sites changes (reaction: H* + H* → H₂(g); crystal: Si₀.₇₅Ge₀.₂₅; face: (001)-2×1; strain: that of growth on Si; at neighbouring atoms of two dimers in one row (Si–H and Ge–H))", "what_changes": "the cover of the other sites", "here": "none"}], "method": {"slab": "The slab has 7 atomic layers, and was built, before its strain, at the weighted mean of the r²SCAN+rVV10 lattice constants of Si and Ge. Its atoms are in one fixed random arrangement, apart from the site's, and other arrangements would give other values. Its lowest two layers are held, as is the underside's ending of H. The top's reconstruction and cover were chosen, and weren't tested against others. For this record DFT relaxed all but the 64 held atoms of the slab's 146 (Ge₂₉Si₈₃H₃₄), in a periodic cell of 15.37 by 15.37 Å at 90° (2.36 nm²) that is 22.5 Å high.", "dft": "Plane-wave PAW DFT in our DFT code, with a cutoff of 510 eV (around which the plane waves fade out), the single k-point (0.25, 0.25), Gaussian smearing of 0.02 eV and a dipole correction. Each gas is one molecule in a box, at the same cutoff. Structures were converged on r²SCAN+rVV10's own forces, to 0.03 eV/Å unless a doubt says otherwise, by our optimiser, in which a learned potential only chooses the next point. Each energy is then a single point with a search for lower electronic states, magnetic ones included. The values in HSE06-D3(BJ), rev-vdW-DF2 and RPBE are such single points on r²SCAN+rVV10's structures, and not those methods' own minima or saddles. RPBE has no dispersion term, so can put a state that dispersion binds, as it does a large adsorbed molecule, far too high.", "search": "Paths were searched with the potential PET-MAD (PET-MAD-S 1.6, learned from r²SCAN without spin), with D3(BJ) added. From 1 choice of reacting atoms it relaxed 96 poses with the bonds half made, tried to climb from 2 of them to saddles, and drove the bonds from 10 other starts, and found 12 paths, repeats included. One of the lowest paths was then tried in DFT. Each saddle has a negative curvature in DFT, and was followed down on both sides. A lower path, or another reaction altogether, may exist.", "zero_point_terms": "They are harmonic, from the vibrations of 9 atoms at and around the reacting bonds, with all the others held. Each is for r²SCAN+rVV10's own states, and needn't suit a method whose value is between others."}, "known_errors": ["This sort of step missed our check against measurements. Against 6 measured barriers to the desorption of H₂ from Si, Ge and diamond, and of HCl and HBr from Ge, with zero-point terms added and the lowest of our mechanisms for each, r²SCAN+rVV10 was off by 0.33 eV on average (15% of their mean size), and too high in 4. On the same structures the error was 0.34 eV (15%) in HSE06-D3(BJ), 0.43 eV (19%) in rev-vdW-DF2, 0.49 eV (21%) in RPBE. Of 8 differences over 0.3 eV between those cases, r²SCAN+rVV10 had the right sign in 8, and was off by 0.63 eV (39%) on average. Most of the references rest on desorption peaks with an assumed prefactor, and are uncertain by about 15%. The largest misses, on diamond, are each for one mechanism. ", "In 94 random steps of this kind, a second search with two to four times the tries found a path more than 0.1 eV lower, or one with no barrier, in 6, where barriers averaged 1.0 eV. Six slower ones hadn't ended, and neither search can find a mechanism that wasn't among its routes.", "On our structures, mostly of non-metals, VASP's single points repeated 133 of r²SCAN+rVV10's barriers to 0.008 eV on average (1% of their mean size), and 159 reaction energies to 0.012 eV (1%). A finer k-mesh moved such values by under 0.01 eV on average (under 1%), and by 0.17 eV at most.", "Energies are electronic ones, extrapolated to no smearing, with no zero-point, thermal or entropy terms and no spin–orbit coupling. They hold for this slab and coverage, and the slab's size wasn't varied for this case."], "reacting_bonds": {"site_and_mechanism": "the two groups join and leave", "bonds_to_form": ["H145–H146"], "bonds_to_break": ["Si11–H145", "Ge15–H146"]}, "outcome": "One saddle was found on the path.", "values": [{"quantity": "barrier", "definition": "The energy of the saddle less that of the surface before the step.", "eV": {"r²SCAN+rVV10": 1.66, "HSE06-D3(BJ)": 1.68, "rev-vdW-DF2": 1.43, "RPBE": 1.45}, "agreement": "The slab's 3 methods with dispersion span 0.25 eV, or 15% of r²SCAN+rVV10's value.", "zero_point_term_to_add_eV": {"r²SCAN+rVV10": -0.12}}, {"quantity": "reverse barrier", "definition": "The energy of the saddle less that of the path's end.", "eV": {"r²SCAN+rVV10": 0.41, "HSE06-D3(BJ)": 0.54, "rev-vdW-DF2": 0.51, "RPBE": 0.61}, "agreement": "The slab's 3 methods with dispersion span 0.13 eV, or 32% of r²SCAN+rVV10's value.", "zero_point_term_to_add_eV": {"r²SCAN+rVV10": -0.02}}, {"quantity": "reaction energy", "definition": "The energy of the products apart less that of the surface before the step. It's negative where the step releases energy. The surface after is the lowest of 3 relaxed forms.", "eV": {"r²SCAN+rVV10": 1.31, "HSE06-D3(BJ)": 1.24, "rev-vdW-DF2": 0.99, "RPBE": 0.82}, "agreement": "The slab's 3 methods with dispersion agree on the sign, and span 0.32 eV, or 24% of r²SCAN+rVV10's value. RPBE, without dispersion, has the same sign as r²SCAN+rVV10.", "zero_point_term_to_add_eV": {"r²SCAN+rVV10": -0.15}}, {"quantity": "reaction energy before anything leaves", "definition": "The energy of the path's end less that of the surface before the step.", "eV": {"r²SCAN+rVV10": 1.25, "HSE06-D3(BJ)": 1.14, "rev-vdW-DF2": 0.92, "RPBE": 0.84}, "agreement": "The slab's 3 methods with dispersion agree on the sign, and span 0.33 eV, or 26% of r²SCAN+rVV10's value. RPBE, without dispersion, has the same sign as r²SCAN+rVV10.", "zero_point_term_to_add_eV": {"r²SCAN+rVV10": -0.1}}, {"quantity": "desorption energy of what leaves", "definition": "The energy of the products apart less that of the path's end. It includes the surface's relaxation afterwards, and no barrier to it was searched for.", "eV": {"r²SCAN+rVV10": 0.06, "HSE06-D3(BJ)": 0.1, "rev-vdW-DF2": 0.07, "RPBE": -0.03}, "agreement": "The slab's 3 methods with dispersion agree on the sign, and span 0.04 eV.", "zero_point_term_to_add_eV": {"r²SCAN+rVV10": -0.05}}], "rate_constants": {"about": "log₁₀ of rates in s⁻¹ over one saddle at one site, by harmonic transition-state theory. Each takes its method's energies, and r²SCAN+rVV10's quantum vibrations of the atoms that the zero-point terms cover, with those under 50 cm⁻¹ raised to that. The spread is that of the methods with dispersion. It isn't the whole error, since tunnelling, other paths, anharmonic motion and the other atoms' entropy are left out. None is given where a barrier is too low for the theory, or from a molecule that the method binds by under 3kT. They haven't been checked against measurements, and aren't rates of growth or etching.", "tables": [{"of": "From the surface before the step over the saddle.", "rates": [{"celsius": 400, "log10_per_second": {"r²SCAN+rVV10": 1.5, "HSE06-D3(BJ)": 1.3, "rev-vdW-DF2": 3.2, "RPBE": 3.0}, "spread_in_decades": 1.9}, {"celsius": 600, "log10_per_second": {"r²SCAN+rVV10": 4.2, "HSE06-D3(BJ)": 4.0, "rev-vdW-DF2": 5.5, "RPBE": 5.4}, "spread_in_decades": 1.5}, {"celsius": 800, "log10_per_second": {"r²SCAN+rVV10": 5.9, "HSE06-D3(BJ)": 5.8, "rev-vdW-DF2": 7.0, "RPBE": 6.8}, "spread_in_decades": 1.2}, {"celsius": 1000, "log10_per_second": {"r²SCAN+rVV10": 7.1, "HSE06-D3(BJ)": 7.0, "rev-vdW-DF2": 8.0, "RPBE": 7.9}, "spread_in_decades": 1.0}]}]}, "notes": ["HSE06-D3(BJ)'s values are less sure, since the program warned of the surface before the step, the saddle, the path's end and the surface after the step (dispersion reference change)."], "states": {"about": "All of these are r²SCAN+rVV10's, unless a key names another method. An atom's number is its place in the cell, and a bonded neighbour is any atom within about 1.3 times the sum of the covalent radii, which at a saddle can be a mere contact. Energies count from the surface before the step, with any arriving gas far away. An imaginary wavenumber is from DFT's curvature along a direction that the optimiser's model gave, so its size is a lower limit. Stiff vibrations are the harmonic ones above 1300 cm⁻¹, of the atoms around the reacting bonds alone. Bader's charges are left out where their basins were doubtful, and on a slab with covalent bonds between like atoms, where their signs can mislead. Löwdin's are on another scale, and are too positive by the electrons that their orbitals miss, as their mean shows. A slab's gap and edges are those of the whole thin slab at its k-points, surface states and underside included, so they aren't the material's own. Those points omit Γ, so they can overstate even the slab's gap, and serve only to compare states. Where a molecule has no bound empty level, its LUMO is a state of its box. The dipole is the whole cell's, and is positive where its positive end is on top.", "in_order": [{"state": "the surface before the step", "is": "a minimum", "energy_eV": 0.0, "lengths_Å": {"H145–H146": 3.85, "Si11–H145": 1.49, "Ge15–H146": 1.53}, "stiff_vibrations_per_cm": [2083, 2148], "bonded_neighbours_Å": {"Si11": "H145 1.49, Si27 2.33, Ge23 2.39, Ge12 2.51", "Ge15": "H146 1.53, Si27 2.38, Si31 2.38, Si16 2.42", "H145": "Si11 1.49", "H146": "Ge15 1.53"}, "loewdin_charges_e": {"Si11": 0.18, "Ge15": 0.05, "H145": -0.05, "H146": 0.0, "mean of all atoms": 0.04}, "gap_eV": {"r²SCAN+rVV10": 0.72, "HSE06-D3(BJ)": 1.06}, "band_edges_from_the_vacuum_eV": {"r²SCAN+rVV10": {"highest_filled": -5.29, "lowest_empty": -4.57}, "HSE06-D3(BJ)": {"highest_filled": -5.42, "lowest_empty": -4.35}}, "dipole_e_Å": -0.2}, {"state": "the path's start", "is": "a minimum", "energy_eV": 0.0, "lengths_Å": {"H145–H146": 3.84, "Si11–H145": 1.49, "Ge15–H146": 1.53}}, {"state": "the saddle", "is": "a saddle", "energy_eV": 1.66, "lengths_Å": {"H145–H146": 0.97, "Si11–H145": 1.81, "Ge15–H146": 1.92}, "angles_deg": {"Si11–H145–H146": 129, "Ge15–H146–H145": 137}, "imaginary_wavenumber_per_cm": 537, "stiff_vibrations_per_cm": [1359], "bonded_neighbours_Å": {"Si11": "H145 1.81, Si27 2.32, Ge23 2.42, Ge12 2.50", "Ge15": "H146 1.92, Si27 2.39, Si16 2.43, Si31 2.45", "H145": "H146 0.97, Si11 1.81", "H146": "H145 0.97, Ge15 1.92"}, "loewdin_charges_e": {"Si11": 0.19, "Ge15": -0.11, "H145": -0.02, "H146": 0.06, "mean of all atoms": 0.04}, "gap_eV": {"r²SCAN+rVV10": 0.74, "HSE06-D3(BJ)": 1.12}, "dipole_e_Å": -0.19}, {"state": "the path's end", "is": "a minimum", "energy_eV": 1.25, "lengths_Å": {"H145–H146": 0.75, "Si11–H145": 3.03, "Ge15–H146": 3.42}, "stiff_vibrations_per_cm": [4351], "bonded_neighbours_Å": {"Si11": "Si27 2.31, Ge23 2.35, Ge12 2.44", "Ge15": "Si16 2.44, Si27 2.46, Si31 2.47", "H145": "H146 0.75", "H146": "H145 0.75"}, "loewdin_charges_e": {"Si11": 0.28, "Ge15": -0.18, "H145": 0.04, "H146": 0.04, "mean of all atoms": 0.04}, "gap_eV": {"r²SCAN+rVV10": 0.72, "HSE06-D3(BJ)": 1.1}, "dipole_e_Å": -0.21}, {"state": "the surface after the step", "is": "a minimum", "bonded_neighbours_Å": {"Si11": "Si27 2.31, Ge23 2.35, Ge12 2.43", "Ge15": "Si16 2.44, Si27 2.46, Si31 2.47"}, "loewdin_charges_e": {"Si11": 0.28, "Ge15": -0.16, "mean of all atoms": 0.04}, "gap_eV": {"r²SCAN+rVV10": 0.71, "HSE06-D3(BJ)": 1.09}, "band_edges_from_the_vacuum_eV": {"r²SCAN+rVV10": {"highest_filled": -5.33, "lowest_empty": -4.61}, "HSE06-D3(BJ)": {"highest_filled": -5.47, "lowest_empty": -4.38}}, "dipole_e_Å": -0.23}, {"state": "the leaving gas", "is": "a molecule of H₂", "lengths_Å": {"H145–H146": 0.74}, "stiff_vibrations_per_cm": [4430], "bonded_neighbours_Å": {"H145": "H146 0.74", "H146": "H145 0.74"}, "loewdin_charges_e": {"H145": 0.04, "H146": 0.04, "mean of all atoms": 0.04}, "homo_lumo_gap_eV": {"r²SCAN+rVV10": 10.91, "HSE06-D3(BJ)": 11.49}}]}, "structures": {"about": "Positions in Å of the reacting groups and the atoms that hold them, with the vacuum along +z. The slab is periodic in its plane, so two bonded atoms may be printed a cell apart. The minima and saddles are r²SCAN+rVV10's.", "the path's start": "Si11 8.47 7.71 15.22; Ge12 10.95 7.68 15.56; Ge15 8.38 11.53 15.13; Si16 10.76 11.50 14.68; Ge23 7.82 5.75 14.03; Si27 7.81 9.55 13.94; Si31 7.77 13.46 13.86; H145 7.80 7.76 16.56; H146 8.05 11.59 16.62", "the saddle": "Si11 8.57 7.87 15.05; Ge12 11.01 7.73 15.57; Ge15 8.32 11.37 15.28; Si16 10.67 11.47 14.66; Ge23 7.79 5.77 14.13; Si27 7.85 9.63 13.73; Si31 7.75 13.37 13.98; H145 8.10 8.93 16.43; H146 8.09 9.89 16.49", "the path's end": "Si11 8.70 7.73 14.71; Ge12 10.99 7.69 15.55; Ge15 8.27 11.54 15.56; Si16 10.56 11.50 14.70; Ge23 7.77 5.68 14.03; Si27 7.82 9.73 13.95; Si31 7.80 13.33 13.94; H145 7.25 7.99 17.35; H146 7.45 8.71 17.30"}, "run_times": ["relaxations with the learned potential PET-MAD and D3(BJ) (146 atoms): 97 s on 8 vCPUs (AMD EPYC).", "r²SCAN+rVV10 relaxation in our DFT code, with the learned potential PET-MAD choosing the steps, 8 runs (144 to 148 atoms): 67 to 321 s each on 16 vCPUs (AMD EPYC, Intel Xeon).", "r²SCAN+rVV10 single point in our DFT code, with a search for lower electronic states, 11 runs (144 to 146 atoms): 200 to 554 s each on 16 vCPUs (AMD EPYC, Intel Xeon).", "search for the step's paths with the learned potential PET-MAD and D3(BJ) (146 atoms): 470 s on 16 vCPUs (Intel Xeon).", "r²SCAN+rVV10 search for saddles and their ends in our DFT code, with the learned potential PET-MAD choosing the steps (146 atoms): 1,705 s on 16 vCPUs (Intel Xeon).", "r²SCAN+rVV10 relaxation of a molecule in our DFT code, with the learned potential PET-MAD choosing the steps (2 atoms): 19 s on 8 vCPUs (AMD EPYC).", "r²SCAN+rVV10 single point of a molecule in our DFT code, with a search for lower electronic states (2 atoms): 20 s on 8 vCPUs (Intel Xeon).", "rev-vdW-DF2 single point of a molecule in our DFT code, with a search for lower electronic states (2 atoms): 13 s on 8 vCPUs (Intel Xeon).", "RPBE single point of a molecule in our DFT code, with a search for lower electronic states (2 atoms): 7 s on 8 vCPUs (Intel Xeon).", "HSE06-D3(BJ) single point of a molecule in our DFT code, with a search for lower electronic states (2 atoms): 9 s on 8 vCPUs (Intel Xeon).", "rev-vdW-DF2 single point in our DFT code, with a search for lower electronic states (146 atoms): 102 s on 16 vCPUs (Intel Xeon).", "RPBE single point in our DFT code, with a search for lower electronic states (146 atoms): 87 s on 16 vCPUs (AMD EPYC).", "HSE06-D3(BJ) single point in our DFT code, with a search for lower electronic states (146 atoms): 25 s on one H200.", "rev-vdW-DF2 single points on 3 structures in our DFT code, with a search for lower electronic states (146 atoms): 304 s on 16 vCPUs (AMD EPYC).", "RPBE single points on 3 structures in our DFT code, with a search for lower electronic states (146 atoms): 225 s on 16 vCPUs (AMD EPYC).", "HSE06-D3(BJ) single points on 3 structures in our DFT code, with a search for lower electronic states (146 atoms): 61 s on one H200.", "r²SCAN+rVV10 force constants by finite differences in our DFT code, 4 runs (144 to 146 atoms): 647 to 908 s each on 16 vCPUs (AMD EPYC).", "r²SCAN+rVV10 force constants by finite differences in our DFT code (2 atoms): 30 s on 8 vCPUs (Intel Xeon)."]}